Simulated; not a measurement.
{"formula": "Tl2ZrCl5F", "space_group": "I4mm", "property": "Bader charges", "method": {"name": "r²SCAN+rVV10, with Bader's analysis of the density", "program": "our DFT code", "known_error": "In our tests on over 100 crystals, our DFT code's and VASP's mean charges of an element differed by 0.01 e in the median, and by about 0.3 e at most, in perchlorates, where our DFT code's match a calculation with all the electrons."}, "notes": ["A Bader charge is not an oxidation state: in a salt it's usually smaller, and in an alloy it also counts how the atoms share the space.", "Our own script averages the atoms' charges, and gives any maximum of the density on a bond between two like atoms of a non-metal or metalloid to those atoms.", "The values leave out spin–orbit coupling.", "The remaining notes are on the crystal's structure and ground state.", "The gap of a halide in r²SCAN+rVV10 is typically 25 to 35% too narrow, by our tests."], "values": {"mean_charges_e": {"Tl": 0.81, "Zr": 2.53, "Cl": -0.68, "F": -0.73}, "mean_basin_volumes_Å3": {"Tl": 30.8, "Zr": 11.1, "Cl": 28.8, "F": 18.1}}, "structure": {"cell": {"a": 7.05, "c": 9.457}, "sites": [["Tl", "4b", 0, 0.5, 0], ["Zr", "2a", 0, 0, 0.2542], ["Cl", "2a", 0, 0, 0.9927], ["Cl", "8c", 0.2485, 0.2485, 0.247], ["F", "2a", 0, 0, 0.4603]], "relaxed_in": "r²SCAN+rVV10", "starting_structure": "a calculated one from the Alexandria database"}, "ground_state": {"method": "r²SCAN+rVV10", "program": "our DFT code", "energy_above_hull_meV_per_atom": 41, "magnetic_order": "none"}, "run_times": {"this_property": ["Our DFT code, r²SCAN+rVV10 single point with Bader charges (9 atoms, 192 k-points): 52 s on 4 vCPUs (Intel Xeon)."]}}